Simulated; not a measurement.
{"formula": "CaSnSiO5", "space_group": "C2/c", "property": "the electronic and static permittivities, Born charges and optical vibrations at Γ", "method": {"name": "the dielectric response, starting from the crystal as relaxed in B3LYP", "program": "our DFT code", "run_in": "B3LYP", "by_quantity": ["birefringence: B3LYP, of the electrons alone, at long wavelengths; in size", "refractive index: B3LYP, of the electrons alone, at long wavelengths"], "in_general": "Perturbation theory gives the electronic permittivity and, except in most magnets, the Born charges. Where it can't take the ground state's functional, another stands in. Harmonic vibrations give the ions' part. Against measurements, r²SCAN's electronic permittivity was typically 5% off (HSE06's 2%), at worst 31% high or 66% low, and the top frequency 3%. Across 120 crystals, r²SCAN's static permittivity was typically 4% off below 20, and 21% above. Our DFT code gives the electrons' response and force constants. A repeat uses VASP. Our own scripts take slopes where runs give only forces or Berry phases, impose symmetry and sum rules, find the modes, and apply Gonze and Lee's formulas.", "caveats": ["Our DFT code calculated the response to a field and the vibrations at Γ by perturbation theory in B3LYP, for the relaxed crystal. The force constants come from a coarser k-mesh than usual, and are corrected by the change that r²SCAN shows between the two. The field's k-mesh was a little too coarse. So the response is corrected by two thirds of the change that r²SCAN shows from that mesh to a converged one, since HSE06's electronic permittivity changed by about that share in our tests.", "Those differ slightly, which adds to the error of any difference between the runs, and can by itself fail a check."]}, "values": {"electronic_permittivity": 3.1, "static_permittivity": 16.1, "refractive_index": 1.76, "birefringence": 0.046, "lowest_optical_vibration_at_Γ_in_cm⁻¹": 33, "highest_vibration_at_Γ_without_the_longitudinal_shift_in_cm⁻¹": 943, "highest_vibration_at_Γ_with_the_longitudinal_shift_in_cm⁻¹": 996}, "structure": {"cell": {"a": 6.793, "b": 8.943, "c": 7.261, "beta": 113.89}, "sites": [["Ca", "4e", 0, 0.3347, 0.25], ["Sn", "4a", 0, 0, 0], ["Si", "4e", 0, 0.6797, 0.25], ["O", "4e", 0, 0.0856, 0.25], ["O", "8f", 0.1044, 0.2149, 0.6266], ["O", "8f", 0.1762, 0.4355, 0.9069]], "relaxed_in": "B3LYP", "starting_structure": "a measured one from the Crystallography Open Database"}, "notes_on_the_results": {"notes": ["Our DFT code calculated the response to a field and the vibrations at Γ by perturbation theory in B3LYP, for the relaxed crystal. The force constants come from a coarser k-mesh than usual, and are corrected by the change that r²SCAN shows between the two. The field's k-mesh was a little too coarse. So the response is corrected by two thirds of the change that r²SCAN shows from that mesh to a converged one, since HSE06's electronic permittivity changed by about that share in our tests. Uncorrected, its mean is 3.09.", "Electronic permittivity ε∞, with the ions held: 3.18 along b, and from 3.02 to 3.09 in the plane of a and c, with a mean of 3.10. Well below the gap and above the vibrations, the mean gives a refractive index of 1.760, and the birefringence is 0.046.", "Born charges in e, as means over directions: Ca +2.45 (principal values +2.13, +2.43 and +2.80), Sn +4.17, Si +3.27 (principal values +3.02, +3.18 and +3.61), O1 −1.96 (principal values −2.60, −1.96 and −1.31), O2 −1.97 (principal values −2.72, −1.67 and −1.51), O3 −2.00 (principal values −2.91, −1.68 and −1.40).", "Static permittivity, with the ions free and the cell held: 8.66 along b, and from 11.0 to 28.7 in the plane of a and c, with a mean of 16.1. Of the 13.0 that the ions add to the mean, 6.90 comes from the vibration at 55 cm⁻¹ (kinetic energy 80% Ca and 14% Sn) and 1.07 from that at 210 cm⁻¹ (48% O, 26% Sn and 19% Ca). The polar vibrations' mean frequency, weighted by what each adds and taken over inverse squares, is 74 cm⁻¹.", "Optical vibrations at Γ, without the longitudinal shift, run from 33 to 943 cm⁻¹, and number 45. The lowest one's kinetic energy is 82% Ca and 17% O, and the highest one's 68% O and 32% Si. With the field that a long polar wave brings, the highest frequency in any direction is 996 cm⁻¹, and that vibration's kinetic energy is 57% O and 42% Si."]}, "run_times": {"this_calculation": ["Our DFT code, B3LYP DFPT Γ-point phonons with their ground state (16 atoms, 3×3×3 k-mesh): 15 min on 16 vCPUs (Intel Xeon).", "Our DFT code, r²SCAN DFPT Γ-point phonons with their ground state, 2 runs (16 atoms): 16 s (48 k-points) and 39 s (3×3×3 k-mesh) on 16 vCPUs (AMD EPYC).", "Our DFT code, B3LYP single point (16 atoms, 16 k-points): 10 s on 16 vCPUs (AMD EPYC).", "Our DFT code, B3LYP DFPT permittivity and Born charges with their ground state (16 atoms, 16 k-points): 3.1 min on 16 vCPUs (AMD EPYC).", "Our DFT code, r²SCAN DFPT permittivity and Born charges with their ground state (16 atoms, 16 k-points): 36 s on 16 vCPUs (Intel Xeon).", "Our DFT code, r²SCAN DFPT permittivity and Born charges with their ground state (16 atoms, 48 k-points, further k-points of its own for the field's response): 13 s on 16 vCPUs (AMD EPYC).", "Together these used 5.4 vCPU-hours."]}}